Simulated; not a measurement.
{"material": "amorphous La₁O₀.₉₁N₀.₃₉ on GaAs", "family": "amorphous insulators on silicon, germanium and other cubic channels", "design": {"channel": "GaAs", "host": "La", "guest": null, "share": 0.2, "nitrogen": 0.3}, "what": "one periodic stack of amorphous La₁O₀.₉₁N₀.₃₉ and GaAs(001), with two interfaces", "formula": "Ga48La51As40N23O54", "method": "A stack is periodic, with two abrupt interfaces on GaAs(001), and has no native oxide, interlayer, hydrogen or fixed charge. Both of the channel's faces end in Ga. The insulator has just enough extra anions to take the electrons of the faces' cut bonds. The insulator was melted and quenched between the faces by the learned potential PET-MAD, with every mass set to 25 u, under restraints that keep the channel whole, its back bonds free of anions, the anions apart and the film unpolarised. Then r²SCAN relaxed it for up to about eight steps at one k-point, with the channel's inner planes held, and lined up the two sides by the potentials at their atoms. The insulator's edges are medians over 6 cells of the glass alone, which PET-MAD quenched and r²SCAN relaxed. They are from PBE0 with 1/ε∞ of exact exchange, in one snapshot of PET-MAD's zero-point and 300 K vibrations. The channel's edges are HSE06's at r²SCAN's lattice, with the valence edge raised as spin–orbit coupling raises r²SCAN's. The code is our DFT code, but for the channel's lattice and spin–orbit shift and the glass's ε∞, which are VASP's.", "check_against_measurements": {"summary": "This method failed its check, against internal photoemission from one group on 12 channels and photoemission from seven groups on silicon. Between channels, a change in the insulator's conduction edge over the channel's valence edge was 0.68 eV off (root mean square), where 0.5 was allowed and predicting no change gives 0.70. A change of insulator was 0.69 eV off for electrons, against 0.64, and 0.87 for holes, against 0.92. Without silica, both were about twice as far off as predicting no change. Against internal photoemission, the conduction edges of insulators other than silica lay 0.5 eV too low on silicon, on average, and 0.5 eV too high on germanium. Barriers for holes were 0.7 eV too high on average, and Al₂O₃'s and HfO₂'s on silicon 0.9 to 2.3 eV too high. Nine of the alloy channels weren't compared, SiGe among them. The channel's gap, which the barrier for electrons subtracts, is unchecked, as are the density, the permittivity and the bonds.", "properties": {}}, "caveats": ["The potential feels no long-range field, and it sets where the ions near the interface end up, and so the interface's dipole. Melting eight pairs again in r²SCAN moved their mean barriers by up to 0.7 eV, and the standard errors leave that out.", "A stack has a gap if r²SCAN gives it over 0.3 eV at its one k-point. The others are averaged in, and the mean is unsound if they are the majority.", "By our own rule, a cell is partly crystallised if its cations' strongest Bragg peak is over half a perfect crystal's. Glassy ones have 0.15 to 0.4 of it, and some lie between.", "The hybrid's gaps of these glasses can miss those of real films by about 2 eV either way. Silica's is 9.9 eV against a measured 8.9 (Afanas'ev and Stesmans, 2000)."], "against_photoemission": "This very pair wasn't compared. In the check's AlLaO₃ on GaAs, the insulator's conduction edge over the channel's valence edge is 0.48 eV above one group's measured value, and the barrier for holes is 0.13 eV below what follows from that group's gap of the insulator. Nitrogen moves the valence edge, and this design may miss by another amount.", "this_stack": {"electron_barrier_ev": 0.735, "hole_barrier_ev": 0.83, "r2scan_gap_at_one_k_point_ev": 0.026}, "mean_of_all_stacks": {"electron_barrier_ev": 0.807, "hole_barrier_ev": 0.76, "percent_with_a_gap": 70.0}, "partly_crystallised": false, "strongest_bragg_peak_of_the_cations": 0.282, "mean_atom_of_the_channel_faces": {"bonds_to_insulator_anions": 1.625, "bonds_to_insulator_cations": 0.0, "bonds_along_the_face": 0.125, "share_with_under_four_bonds": 0.312}, "largest_force_left_ev_angstrom": 0.349, "quench_ps": 13.8, "structure_from_learned_potential": {"lattice_angstrom": [[11.336, 0.0, 0.0], [0.0, 11.336, 0.0], [0.0, 0.0, 34.678]], "sites_fractional": [["Ga", 0.9588, 0.9486, 0.4092], ["Ga", 0.2632, 0.2674, 0.4085], ["Ga", 0.9596, 0.4683, 0.4143], ["Ga", 0.2525, 0.7538, 0.4051], ["Ga", 0.5208, 0.0722, 0.4214], ["Ga", 0.7488, 0.2536, 0.42], ["Ga", 0.4747, 0.4876, 0.4039], ["Ga", 0.7952, 0.7951, 0.4027], ["As", 0.1166, 0.3777, 0.3712], ["As", 0.3812, 0.1328, 0.3692], ["As", 0.1228, 0.8773, 0.3674], ["As", 0.3731, 0.6291, 0.364], ["As", 0.6266, 0.3737, 0.3695], ["As", 0.8719, 0.1236, 0.3737], ["As", 0.622, 0.8894, 0.3717], ["As", 0.8727, 0.62, 0.3682], ["Ga", 0.9964, 0.2456, 0.33], ["Ga", 0.2539, 0.0035, 0.3279], ["Ga", 0.9996, 0.7447, 0.327], ["Ga", 0.2431, 0.4969, 0.3269], ["Ga", 0.5033, 0.2534, 0.3272], ["Ga", 0.751, 0.0045, 0.329], ["Ga", 0.5094, 0.7592, 0.3273], ["Ga", 0.7463, 0.5001, 0.3274], ["As", 0.125, 0.125, 0.286], ["As", 0.375, 0.375, 0.286], ["As", 0.125, 0.625, 0.286], ["As", 0.375, 0.875, 0.286], ["As", 0.625, 0.125, 0.286], ["As", 0.875, 0.375, 0.286], ["As", 0.625, 0.625, 0.286], ["As", 0.875, 0.875, 0.286], ["Ga", 0.0, 0.0, 0.2452], ["Ga", 0.25, 0.25, 0.2452], ["Ga", 0.0, 0.5, 0.2452], ["Ga", 0.25, 0.75, 0.2452], ["Ga", 0.5, 0.0, 0.2452], ["Ga", 0.75, 0.25, 0.2452], ["Ga", 0.5, 0.5, 0.2452], ["Ga", 0.75, 0.75, 0.2452], ["As", 0.125, 0.375, 0.2043], ["As", 0.375, 0.125, 0.2043], ["As", 0.125, 0.875, 0.2043], ["As", 0.375, 0.625, 0.2043], ["As", 0.625, 0.375, 0.2043], ["As", 0.875, 0.125, 0.2043], ["As", 0.625, 0.875, 0.2043], ["As", 0.875, 0.625, 0.2043], ["Ga", 0.0, 0.25, 0.1635], ["Ga", 0.25, 0.0, 0.1635], ["Ga", 0.0, 0.75, 0.1635], ["Ga", 0.25, 0.5, 0.1635], ["Ga", 0.5, 0.25, 0.1635], ["Ga", 0.75, 0.0, 0.1635], ["Ga", 0.5, 0.75, 0.1635], ["Ga", 0.75, 0.5, 0.1635], ["As", 0.125, 0.125, 0.1226], ["As", 0.375, 0.375, 0.1226], ["As", 0.125, 0.625, 0.1226], ["As", 0.375, 0.875, 0.1226], ["As", 0.625, 0.125, 0.1226], ["As", 0.875, 0.375, 0.1226], ["As", 0.625, 0.625, 0.1226], ["As", 0.875, 0.875, 0.1226], ["Ga", 0.0002, 0.0022, 0.0831], ["Ga", 0.2527, 0.2494, 0.0803], ["Ga", 0.0056, 0.498, 0.0793], ["Ga", 0.2535, 0.7472, 0.0823], ["Ga", 0.499, 0.0045, 0.0802], ["Ga", 0.7497, 0.2501, 0.079], ["Ga", 0.5076, 0.4949, 0.0805], ["Ga", 0.7543, 0.7438, 0.0804], ["As", 0.1351, 0.3753, 0.0382], ["As", 0.3794, 0.1329, 0.0371], ["As", 0.1324, 0.8808, 0.0442], ["As", 0.3776, 0.6211, 0.0409], ["As", 0.6433, 0.3887, 0.0347], ["As", 0.8819, 0.123, 0.0405], ["As", 0.6389, 0.8849, 0.0412], ["As", 0.8846, 0.6197, 0.0351], ["Ga", 0.0231, 0.2323, 0.9977], ["Ga", 0.2255, 0.0178, 0.9993], ["Ga", 0.9711, 0.8042, 0.0073], ["Ga", 0.2758, 0.4845, 0.9952], ["Ga", 0.4893, 0.2937, 0.9973], ["Ga", 0.811, 0.9585, 0.9999], ["Ga", 0.5399, 0.7235, 0.0114], ["Ga", 0.8323, 0.4607, 0.9841], ["O", 0.8323, 0.7317, 0.7117], ["O", 0.4429, 0.1836, 0.5305], ["O", 0.9826, 0.2062, 0.8892], ["La", 0.8038, 0.7621, 0.9331], ["N", 0.6479, 0.2463, 0.6478], ["O", 0.2419, 0.2367, 0.61], ["O", 0.3128, 0.9441, 0.9587], ["O", 0.7815, 0.4964, 0.597], ["N", 0.8915, 0.4759, 0.6776], ["La", 0.5959, 0.4517, 0.5755], ["N", 0.1239, 0.1208, 0.9712], ["O", 0.204, 0.5645, 0.9539], ["La", 0.828, 0.2513, 0.8163], ["La", 0.2711, 0.8953, 0.6601], ["La", 0.4278, 0.2726, 0.828], ["O", 0.7481, 0.7401, 0.4513], ["O", 0.4978, 0.2863, 0.7263], ["N", 0.8051, 0.9865, 0.9448], ["La", 0.5239, 0.7805, 0.4539], ["La", 0.4991, 0.6568, 0.8327], ["O", 0.7165, 0.0099, 0.5647], ["La", 0.3253, 0.7467, 0.7518], ["N", 0.4522, 0.9767, 0.4587], ["O", 0.2779, 0.8871, 0.5377], ["O", 0.4794, 0.4582, 0.8675], ["O", 0.2718, 0.7061, 0.6897], ["O", 0.0145, 0.806, 0.9547], ["La", 0.7274, 0.7885, 0.5615], ["La", 0.1563, 0.0424, 0.7486], ["La", 0.6386, 0.0275, 0.6327], ["O", 0.1192, 0.0997, 0.5276], ["N", 0.0914, 0.9746, 0.6913], ["N", 0.388, 0.3902, 0.9669], ["O", 0.5751, 0.1491, 0.8026], ["La", 0.8407, 0.3208, 0.6293], ["La", 0.7448, 0.18, 0.9348], ["N", 0.8601, 0.3624, 0.4424], ["La", 0.2398, 0.97, 0.4758], ["O", 0.357, 0.3932, 0.4291], ["O", 0.0123, 0.5735, 0.4526], ["La", 0.3194, 0.9264, 0.8387], ["O", 0.5618, 0.6475, 0.5913], ["O", 0.3334, 0.7363, 0.8805], ["La", 0.9504, 0.762, 0.485], ["O", 0.1243, 0.3956, 0.5175], ["La", 0.4073, 0.7226, 0.5492], ["La", 0.2469, 0.4092, 0.5767], ["O", 0.5549, 0.2046, 0.9558], ["La", 0.1324, 0.7096, 0.9114], ["N", 0.9086, 0.3191, 0.9681], ["La", 0.11, 0.7916, 0.5786], ["O", 0.1299, 0.5198, 0.8791], ["O", 0.743, 0.8317, 0.6295], ["La", 0.601, 0.5285, 0.9264], ["La", 0.9726, 0.4041, 0.9077], ["O", 0.7615, 0.3626, 0.7616], ["La", 0.916, 0.8907, 0.6699], ["O", 0.9268, 0.4251, 0.837], ["La", 0.1309, 0.19, 0.8411], ["La", 0.1107, 0.5269, 0.8117], ["N", 0.5653, 0.8246, 0.5187], ["La", 0.6353, 0.9948, 0.8426], ["O", 0.0901, 0.4976, 0.7437], ["O", 0.7832, 0.8919, 0.8042], ["O", 0.0939, 0.6557, 0.5259], ["La", 0.9269, 0.0665, 0.5703], ["O", 0.3097, 0.1083, 0.8042], ["O", 0.6329, 0.4123, 0.512], ["La", 0.949, 0.4862, 0.5507], ["La", 0.0183, 0.0161, 0.924], ["O", 0.9586, 0.6607, 0.7969], ["La", 0.7345, 0.5277, 0.4682], ["O", 0.1829, 0.8378, 0.7917], ["O", 0.0167, 0.7414, 0.6375], ["N", 0.9414, 0.7567, 0.877], ["O", 0.6737, 0.6213, 0.7893], ["La", 0.5856, 0.0469, 0.5103], ["La", 0.2048, 0.5577, 0.4797], ["N", 0.6406, 0.6914, 0.8812], ["O", 0.3678, 0.5078, 0.5261], ["La", 0.3746, 0.132, 0.9326], ["O", 0.992, 0.1362, 0.7957], ["La", 0.1029, 0.1485, 0.6544], ["N", 0.4674, 0.0007, 0.8866], ["N", 0.2813, 0.753, 0.4565], ["N", 0.5767, 0.6139, 0.6957], ["O", 0.2311, 0.3539, 0.8081], ["O", 0.7284, 0.1713, 0.8685], ["La", 0.681, 0.8178, 0.7513], ["La", 0.264, 0.3737, 0.7358], ["La", 0.4118, 0.5989, 0.6514], ["O", 0.2124, 0.1924, 0.4524], ["O", 0.3986, 0.5509, 0.7757], ["N", 0.2402, 0.1899, 0.7087], ["O", 0.2969, 0.724, 0.607], ["La", 0.0461, 0.2321, 0.4885], ["O", 0.9307, 0.8584, 0.5456], ["La", 0.0894, 0.564, 0.6657], ["O", 0.4291, 0.4195, 0.6116], ["La", 0.4577, 0.8295, 0.9263], ["La", 0.9845, 0.8621, 0.8199], ["N", 0.6435, 0.016, 0.7137], ["La", 0.5729, 0.4847, 0.7463], ["La", 0.4153, 0.2507, 0.6554], ["O", 0.0796, 0.491, 0.6024], ["O", 0.3302, 0.9313, 0.7243], ["N", 0.8063, 0.5255, 0.9327], ["La", 0.8107, 0.6206, 0.8431], ["O", 0.0286, 0.9528, 0.4577], ["N", 0.624, 0.1785, 0.4479], ["La", 0.3002, 0.0733, 0.5719], ["O", 0.8228, 0.6277, 0.5206], ["O", 0.1389, 0.9857, 0.6075], ["La", 0.4659, 0.064, 0.7478], ["O", 0.9131, 0.2758, 0.5598], ["La", 0.4646, 0.3404, 0.4871], ["La", 0.7042, 0.2132, 0.7121], ["La", 0.883, 0.5345, 0.742], ["N", 0.486, 0.8527, 0.7951], ["O", 0.2755, 0.4528, 0.6744], ["N", 0.5861, 0.7009, 0.9621], ["N", 0.4233, 0.0455, 0.63], ["O", 0.1274, 0.9857, 0.8661], ["N", 0.8961, 0.1048, 0.6373], ["La", 0.3097, 0.4492, 0.9055], ["O", 0.3045, 0.2516, 0.8824], ["La", 0.7449, 0.6332, 0.6547], ["O", 0.5366, 0.5529, 0.4483]]}, "structure_after_r2scan": {"lattice_angstrom": [[11.336, 0.0, 0.0], [0.0, 11.336, 0.0], [0.0, 0.0, 34.678]], "sites_fractional": [["Ga", 0.9549, 0.949, 0.4081], ["Ga", 0.2605, 0.2675, 0.4068], ["Ga", 0.9553, 0.4696, 0.4136], ["Ga", 0.2511, 0.7491, 0.4043], ["Ga", 0.523, 0.0654, 0.4196], ["Ga", 0.7443, 0.2531, 0.4198], ["Ga", 0.4709, 0.4869, 0.4031], ["Ga", 0.7918, 0.7954, 0.4027], ["As", 0.1128, 0.3785, 0.3706], ["As", 0.3796, 0.1319, 0.3683], ["As", 0.1219, 0.8759, 0.3672], ["As", 0.3716, 0.6278, 0.3626], ["As", 0.6243, 0.373, 0.3693], ["As", 0.8694, 0.1251, 0.3734], ["As", 0.6209, 0.8918, 0.3707], ["As", 0.8692, 0.6192, 0.3676], ["Ga", 0.9948, 0.2444, 0.3296], ["Ga", 0.2528, 0.0024, 0.3279], ["Ga", 0.9987, 0.7434, 0.3272], ["Ga", 0.2415, 0.4953, 0.3266], ["Ga", 0.5026, 0.2522, 0.3269], ["Ga", 0.7517, 0.0052, 0.3285], ["Ga", 0.5087, 0.7593, 0.3273], ["Ga", 0.7447, 0.4981, 0.3272], ["As", 0.125, 0.125, 0.286], ["As", 0.375, 0.375, 0.286], ["As", 0.125, 0.625, 0.286], ["As", 0.375, 0.875, 0.286], ["As", 0.625, 0.125, 0.286], ["As", 0.875, 0.375, 0.286], ["As", 0.625, 0.625, 0.286], ["As", 0.875, 0.875, 0.286], ["Ga", 0.0, 0.0, 0.2452], ["Ga", 0.25, 0.25, 0.2452], ["Ga", 0.0, 0.5, 0.2452], ["Ga", 0.25, 0.75, 0.2452], ["Ga", 0.5, 0.0, 0.2452], ["Ga", 0.75, 0.25, 0.2452], ["Ga", 0.5, 0.5, 0.2452], ["Ga", 0.75, 0.75, 0.2452], ["As", 0.125, 0.375, 0.2043], ["As", 0.375, 0.125, 0.2043], ["As", 0.125, 0.875, 0.2043], ["As", 0.375, 0.625, 0.2043], ["As", 0.625, 0.375, 0.2043], ["As", 0.875, 0.125, 0.2043], ["As", 0.625, 0.875, 0.2043], ["As", 0.875, 0.625, 0.2043], ["Ga", 0.0, 0.25, 0.1635], ["Ga", 0.25, 0.0, 0.1635], ["Ga", 0.0, 0.75, 0.1635], ["Ga", 0.25, 0.5, 0.1635], ["Ga", 0.5, 0.25, 0.1635], ["Ga", 0.75, 0.0, 0.1635], ["Ga", 0.5, 0.75, 0.1635], ["Ga", 0.75, 0.5, 0.1635], ["As", 0.125, 0.125, 0.1226], ["As", 0.375, 0.375, 0.1226], ["As", 0.125, 0.625, 0.1226], ["As", 0.375, 0.875, 0.1226], ["As", 0.625, 0.125, 0.1226], ["As", 0.875, 0.375, 0.1226], ["As", 0.625, 0.625, 0.1226], ["As", 0.875, 0.875, 0.1226], ["Ga", 0.9994, 0.9987, 0.0835], ["Ga", 0.2512, 0.2509, 0.0798], ["Ga", 0.006, 0.4949, 0.0801], ["Ga", 0.2553, 0.7462, 0.0833], ["Ga", 0.4953, 0.0077, 0.0809], ["Ga", 0.7481, 0.2509, 0.08], ["Ga", 0.5068, 0.4949, 0.0803], ["Ga", 0.7575, 0.7431, 0.0821], ["As", 0.1313, 0.3748, 0.0373], ["As", 0.3766, 0.1325, 0.0361], ["As", 0.1364, 0.8806, 0.0439], ["As", 0.3738, 0.6201, 0.0412], ["As", 0.6385, 0.3825, 0.0344], ["As", 0.8829, 0.1253, 0.0422], ["As", 0.6336, 0.8796, 0.0437], ["As", 0.8746, 0.6101, 0.0357], ["Ga", 0.0158, 0.234, 0.9963], ["Ga", 0.2219, 0.0222, 0.9981], ["Ga", 0.0102, 0.7518, 0.0094], ["Ga", 0.2726, 0.4861, 0.9945], ["Ga", 0.4827, 0.29, 0.9949], ["Ga", 0.7708, 0.9891, 0.0028], ["Ga", 0.5346, 0.722, 0.0113], ["Ga", 0.8096, 0.4478, 0.9845], ["O", 0.809, 0.7136, 0.7116], ["O", 0.4155, 0.1756, 0.5284], ["O", 0.9581, 0.1923, 0.8937], ["La", 0.784, 0.7516, 0.934], ["N", 0.612, 0.2151, 0.6572], ["O", 0.2119, 0.246, 0.6103], ["O", 0.2977, 0.9427, 0.9568], ["O", 0.7435, 0.4989, 0.5964], ["N", 0.8716, 0.4673, 0.6755], ["La", 0.5577, 0.4761, 0.5673], ["N", 0.1169, 0.122, 0.971], ["O", 0.196, 0.5683, 0.9544], ["La", 0.7923, 0.2397, 0.8142], ["La", 0.2259, 0.8994, 0.661], ["La", 0.3931, 0.272, 0.8212], ["O", 0.7441, 0.7395, 0.4511], ["O", 0.4364, 0.2848, 0.732], ["N", 0.7953, 0.9813, 0.9508], ["La", 0.5178, 0.7756, 0.4522], ["La", 0.4684, 0.64, 0.8316], ["O", 0.6936, 0.005, 0.5658], ["La", 0.3071, 0.7406, 0.7503], ["N", 0.4453, 0.9736, 0.4557], ["O", 0.2675, 0.9077, 0.534], ["O", 0.4475, 0.4451, 0.8659], ["O", 0.2501, 0.7102, 0.6883], ["O", 0.9948, 0.7894, 0.9591], ["La", 0.7095, 0.7849, 0.5611], ["La", 0.126, 0.059, 0.7482], ["La", 0.5987, 0.0125, 0.6341], ["O", 0.0751, 0.1119, 0.5301], ["N", 0.0477, 0.9919, 0.6932], ["N", 0.3843, 0.3935, 0.9661], ["O", 0.5448, 0.1411, 0.8012], ["La", 0.7862, 0.3228, 0.6309], ["La", 0.7393, 0.1747, 0.9295], ["N", 0.8586, 0.3603, 0.4421], ["La", 0.237, 0.9661, 0.4709], ["O", 0.3537, 0.3918, 0.4279], ["O", 0.005, 0.5765, 0.4514], ["La", 0.2925, 0.9168, 0.8365], ["O", 0.5318, 0.6625, 0.5918], ["O", 0.3077, 0.7226, 0.879], ["La", 0.943, 0.7641, 0.4851], ["O", 0.1019, 0.3967, 0.5179], ["La", 0.3786, 0.7379, 0.5468], ["La", 0.2263, 0.4207, 0.5775], ["O", 0.5503, 0.204, 0.9534], ["La", 0.1113, 0.7015, 0.909], ["N", 0.8956, 0.3144, 0.9684], ["La", 0.083, 0.7779, 0.5806], ["O", 0.1062, 0.5133, 0.8783], ["O", 0.7288, 0.8235, 0.6297], ["La", 0.5774, 0.519, 0.9266], ["La", 0.9457, 0.4021, 0.9056], ["O", 0.7384, 0.3383, 0.7562], ["La", 0.8838, 0.8854, 0.6734], ["O", 0.8734, 0.408, 0.8413], ["La", 0.1007, 0.1871, 0.8418], ["La", 0.1079, 0.5526, 0.8086], ["N", 0.5508, 0.8204, 0.5178], ["La", 0.606, 0.9757, 0.8389], ["O", 0.0713, 0.5119, 0.7418], ["O", 0.7569, 0.8582, 0.807], ["O", 0.0978, 0.6747, 0.5216], ["La", 0.909, 0.0637, 0.5715], ["O", 0.2744, 0.1028, 0.8035], ["O", 0.6234, 0.4031, 0.5086], ["La", 0.9237, 0.4764, 0.5534], ["La", 0.0106, 0.0101, 0.9265], ["O", 0.9315, 0.6455, 0.7973], ["La", 0.73, 0.5259, 0.4666], ["O", 0.1632, 0.7792, 0.8], ["O", 0.0173, 0.7593, 0.6444], ["N", 0.9187, 0.7477, 0.8788], ["O", 0.6416, 0.5975, 0.7893], ["La", 0.5626, 0.0354, 0.5122], ["La", 0.1947, 0.5544, 0.4795], ["N", 0.6076, 0.6761, 0.881], ["O", 0.3562, 0.5131, 0.5292], ["La", 0.3727, 0.1191, 0.9276], ["O", 0.9608, 0.1268, 0.7962], ["La", 0.059, 0.1638, 0.6545], ["N", 0.4453, 0.9771, 0.8851], ["N", 0.282, 0.7496, 0.4554], ["N", 0.5492, 0.6018, 0.6953], ["O", 0.1918, 0.3513, 0.806], ["O", 0.708, 0.1423, 0.8667], ["La", 0.6538, 0.7927, 0.7513], ["La", 0.2359, 0.3792, 0.7343], ["La", 0.3889, 0.6069, 0.6492], ["O", 0.2107, 0.192, 0.4511], ["O", 0.3671, 0.5367, 0.7745], ["N", 0.1913, 0.199, 0.7045], ["O", 0.2764, 0.7439, 0.6062], ["La", 0.0375, 0.232, 0.4825], ["O", 0.9123, 0.8577, 0.5464], ["La", 0.068, 0.5711, 0.6668], ["O", 0.4153, 0.4184, 0.6106], ["La", 0.4333, 0.8093, 0.924], ["La", 0.9591, 0.8508, 0.8211], ["N", 0.6311, 0.9875, 0.7153], ["La", 0.5493, 0.4612, 0.7435], ["La", 0.386, 0.2542, 0.6554], ["O", 0.0663, 0.5389, 0.5974], ["O", 0.2901, 0.9364, 0.7271], ["N", 0.7822, 0.5177, 0.9344], ["La", 0.7808, 0.6119, 0.8421], ["O", 0.0203, 0.9583, 0.457], ["N", 0.6186, 0.1762, 0.4471], ["La", 0.2614, 0.0816, 0.5712], ["O", 0.8124, 0.622, 0.521], ["O", 0.0935, 0.9946, 0.6067], ["La", 0.4497, 0.0591, 0.7443], ["O", 0.8899, 0.2785, 0.5732], ["La", 0.4635, 0.3182, 0.4826], ["La", 0.7292, 0.1646, 0.7102], ["La", 0.8617, 0.5176, 0.7409], ["N", 0.4611, 0.8415, 0.7935], ["O", 0.2483, 0.4583, 0.6707], ["N", 0.5791, 0.6982, 0.9624], ["N", 0.3899, 0.0454, 0.6325], ["O", 0.1021, 0.9754, 0.8654], ["N", 0.8483, 0.1093, 0.648], ["La", 0.285, 0.4346, 0.905], ["O", 0.2812, 0.239, 0.8804], ["La", 0.7165, 0.627, 0.6545], ["O", 0.5347, 0.5548, 0.4463]]}, "definitions": "The barrier for holes is the channel's valence edge less the insulator's, and that for electrons is the insulator's conduction edge less the channel's. By our own rule, the glass's valence edge passes over one filled level for every 20 anions, which in oxides usually puts it 0.2 to 0.7 eV under the highest, and with nitrogen can put it further. Its conduction edge passes over up to as many empty levels that are spread over fewer than ten atoms.", "run_times": ["r²SCAN and HSE06 on the channel's crystal in our DFT code (8 atoms): 46 s on 16 vCPUs (Intel Xeon).", "melt, quench and vibrations of the glass with PET-MAD, 6 runs (92 atoms): 809 to 1,671 s each on 4 vCPUs (AMD EPYC, Intel Xeon).", "r²SCAN relaxation of the glass in our DFT code, 6 runs (92 atoms): 412 to 1,314 s each on 16 vCPUs (AMD EPYC).", "levels of the glass in our DFT code, once with HSE06 and twice with dielectric-dependent PBE0, 6 runs (92 atoms): 327 to 481 s each on 16 vCPUs (AMD EPYC).", "melt and quench of the insulator on the channel with PET-MAD, 10 runs (216 atoms): 580 to 2,804 s each on 16 vCPUs (AMD EPYC, Intel Xeon).", "r²SCAN relaxation of the stack in our DFT code, 10 runs (216 atoms): 360 to 957 s each on 16 vCPUs (AMD EPYC, Intel Xeon)."]}